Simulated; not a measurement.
{"formula": "Nb2Co3B2", "space_group": "C2/m", "property": "Bader charges", "method": {"name": "r²SCAN, with Bader's analysis of the density", "program": "our DFT code", "known_error": "In our tests on over 100 crystals, our DFT code's and VASP's mean charges of an element differed by 0.01 e in the median, and by about 0.3 e at most, in perchlorates, where our DFT code's match a calculation with all the electrons."}, "notes": ["Sites are numbered by element in the order of the structure's list, and are given only where an element's atoms differ by 0.05 e or more.", "A Bader charge is not an oxidation state: in a salt it's usually smaller, and in an alloy it also counts how the atoms share the space.", "Our own script averages the atoms' charges, and gives any maximum of the density on a bond between two like atoms of a non-metal or metalloid to those atoms.", "Electrons between the atoms, as in an electride, count as an atom's unless the density has a maximum there.", "The remaining notes are on the crystal's structure and ground state.", "r²SCAN puts the magnetic metals Cr, Fe and Co too low in energy beside many of their compounds, so one that has been made can seem unstable, most of all where that element is among its competing phases.", "r²SCAN can give a metal moments that are too large, or that the real one lacks, and can choose the wrong order."], "values": {"mean_charges_e": {"Nb": 1.3, "Co": -0.28, "B": -0.88}, "charges_of_unlike_sites_e": {"Co1": -0.39, "Co2": -0.23}, "mean_basin_volumes_Å3": {"Nb": 12.4, "Co": 11.1, "B": 9.1}}, "structure": {"cell": {"a": 8.649, "b": 3.119, "c": 6.219, "beta": 114.63}, "sites": [["Nb", "4i", 0.3591, 0, 0.2127], ["Co", "2a", 0, 0, 0], ["Co", "4i", 0.1286, 0, 0.4346], ["B", "4i", 0.3518, 0, 0.7912]], "relaxed_in": "r²SCAN", "starting_structure": "a calculated one from the Open Quantum Materials Database"}, "ground_state": {"method": "r²SCAN", "program": "our DFT code", "energy_above_hull_meV_per_atom": 68, "magnetic_order": "antiferromagnetic"}, "run_times": {"this_property": ["Our DFT code, r²SCAN single point with Bader charges (14 atoms, 768 k-points, spin-polarised): 70 s on 16 vCPUs (AMD EPYC)."]}}